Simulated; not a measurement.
{"film": "amorphous In–Ga–Zn oxide (In:Ga:Zn = 2:1:3)", "defect": "an oxygen vacancy", "method": "Plane-wave PAW DFT in VASP 6.6.1, with the potentials In_d, Ga_d_GW, Zn, O and H, at 450 eV, in a periodic amorphous cell of about 72 metal atoms, made self-consistent at the one k-point (¼, ¼, ¼). Each run begins with a rough one in PBEsol, which in a charged cell gives a BRMIX warning, as it starts from neutral atoms. Every run is a single point at a structure that r²SCAN relaxed in our DFT code, in a cell that a learned potential had quenched. A defect's structure is a minimum from a search about one site. It needn't be the lowest there, nor its charge the stable one. The cell has one defect for about 100 O, and a uniform background cancels any charge. Its O are matched to the perfect film's by the least movement, which also names any vacant site, and a distance from the defect is from the nearest of that site and its H. r²SCAN and LAK are meta-GGAs, and HSE06 is a screened hybrid. A hyperfine coupling, as ESR or ENDOR sees it, is between the cell's one unpaired electron and a nucleus, with the atoms at rest, scalar relativity and no spin–orbit coupling. It has an isotropic (Fermi contact) part and a dipolar one, and its principal values include both. The core's polarisation is included for O, and left out for the metals. The nuclear g-factors are 5.586 for ¹H, −0.758 for ¹⁷O, 1.231 for ¹¹⁵In, 1.344 for ⁶⁹Ga and 0.350 for ⁶⁷Zn, from PySCF's table. An atom's spin is that within its own sphere, so the atoms' spins add up to less than one, and H's small sphere holds only about 37% of a neutral H atom's. The spread is the share of the atoms over which the spin lies, by the participation ratio of their spins' sizes. The pattern's standard deviation is that in field of all the ESR lines together, resolved splittings included, from the couplings of all the cell's In, Ga and H, taken as those isotopes, over all directions, at a g of 2 and in a much greater field. It isn't one line's width, and where one nucleus gives most of it, ESR may see separate lines. In, Ga and Zn count as bonded to O within 2.65, 2.35 and 2.5 Å, and to H within 2.45, 2.2 and 2.25, and H to O within 1.3.", "film's_making": "The film is modelled by 7 cubic, periodic and stoichiometric cells of 162 atoms, with no surface and no hydrogen of their own. A learned potential cooled each from a melt, at 10 K/ps from 1,900 to 700 K, at no pressure. 3 more of this film's cells were dropped for beginning to crystallise. r²SCAN relaxed the cells to zero pressure, though a cube keeps a shear stress of about 1 GPa, and aged them: it put a vacancy (neutral, and +2) or a proton at each O, or a hydride beside each metal atom, relaxed, undid that and relaxed again, and kept any form that was over 0.04 eV lower with no O–O or metal–metal bond. A wider search can still find lower ones. A sputtered or ALD film isn't made so, and its structure may differ.", "known_errors": "Such a form is almost never the stable one, and many sites have none. Of about 2,100, 99% lay over the mean of the two neighbouring charges in HSE06, and a neutral H atom by 1.7 to 3.2 eV. In eight small radicals in r²SCAN, each element's largest principal values were on average within 3% of those of PySCF with all electrons. In another, whose spin lies in a p orbital of O, r²SCAN's isotropic part there was 50% too large, and HSE06's 4%. At a Zn with spin in its d shell, the core's term that is left out can exceed the isotropic coupling. In six defects' cells in r²SCAN, four k-points moved the largest isotropic coupling by at most 3%, though in three the gap closed, so a larger cell, which wasn't tried, might not hold the electron so. LAK's and HSE06's values are at r²SCAN's structure, and would differ at their own. No second code has repeated a film.", "lab_check": "Against the largest principal values at ten nuclei, of interstitial Zn in ZnSe, H in CaF₂, muonium in MgO and the radicals ZnH, GaO and InO, HSE06's median miss was 5%, with eight within 30%, which passes our bars of 15% and three quarters. r²SCAN's was 5%, and LAK's 6%. But the only Ga and In among them, in GaO and InO, were 46 and 68% too small in HSE06, 30 and 44% in r²SCAN, and 10 and 12% in LAK. We found no measured coupling of a vacancy, or in a film.", "series": "Hyperfine couplings: oxygen vacancies in amorphous In–Ga–Zn oxide (In:Ga:Zn = 2:1:3)", "cell": {"name": "cell 7, site 80", "atoms_with_no_defect": "In24 Ga12 Zn36 O90", "side_Å": 12.76, "film's_density_g/cm³": 6.06}, "charge": "+1", "metals_about_the_vacant_site_in_the_perfect_film": "GaZn2", "atoms_within_4_Å_of_the_defect_or_described_below,_by_their_numbers_in_this_cell,_xyz_in_Å": "the vacant site: 0.00 0.00 0.00; Ga 33: -0.61 -1.24 -0.93; Zn 50: -0.57 1.30 1.35; Zn 65: 1.69 1.05 -0.75; O 133: 0.12 2.37 -0.17; O 151: 2.37 -0.64 0.13; O 156: -0.53 -2.81 0.06; O 146: 0.75 -1.89 -2.10; Zn 64: 1.91 -1.53 1.82; O 121: 1.01 1.76 2.34; O 123: -2.29 -1.29 -1.71; O 74: -1.42 1.58 -2.49; O 78: 1.70 0.92 -2.74; O 142: 0.35 -1.63 2.95; O 73: -2.26 1.91 1.82; Ga 34: -1.18 2.98 -1.35; In 16: 2.21 -2.68 -0.89; O 83: 2.90 2.33 0.20; Zn 69: -3.65 -0.11 -1.12; Zn 46: -0.43 -3.28 1.97; In 22: -2.00 -4.04 -0.92; In 8: 1.09 3.77 1.19", "electrons": "one more than O²⁻, OH⁻, H⁻ and H₂ need", "spin's_spread": {"r²SCAN": 0.04, "LAK": 0.041, "HSE06": 0.033}, "atom_with_the_most_spin_in_its_sphere": {"r²SCAN": "Ga 33", "LAK": "Ga 33", "HSE06": "Ga 33"}, "nuclei,_which_are_any_H_and_the_atoms_with_the_most_spin_or_contact_density": [{"nucleus": "⁶⁹Ga of atom 33", "neighbours": "O at 1.85, 1.86 and 1.91 Å; nearest metal Zn at 3.07 Å", "from_the_defect_Å": 1.67, "in_the_perfect_film": "O at 1.78, 1.84, 1.85 and 1.92 Å; nearest metal Zn at 3.04 Å", "moved_from_there_Å": 0.14, "spin_in_s,_p_and_d": {"r²SCAN": "0.103 0.107 0.004", "LAK": "0.107 0.104 0.002", "HSE06": "0.107 0.110 0.006"}, "isotropic_coupling_MHz": {"r²SCAN": 1983, "LAK": 2086, "HSE06": 2040}, "principal_values_MHz": {"r²SCAN": [1915, 1916, 2118], "LAK": [2013, 2014, 2229], "HSE06": [1968, 1970, 2182]}}, {"nucleus": "¹⁷O of atom 123", "neighbours_(and_how_many_O_each_metal_has)": "Ga at 1.85 Å (3 O), Zn at 1.90 Å (3 O), Zn at 1.97 Å (4 O)", "from_the_defect_Å": 3.13, "in_the_perfect_film": "Ga at 1.84 Å (4 O), Zn at 1.89 Å (3 O), Zn at 1.96 Å (4 O)", "moved_from_there_Å": 0.04, "spin_in_s,_p_and_d": {"r²SCAN": "0.004 0.059 0.000", "LAK": "0.005 0.064 0.000", "HSE06": "0.005 0.058 0.000"}, "isotropic_coupling_MHz": {"r²SCAN": -39.1, "LAK": -41.6, "HSE06": -38.7}, "principal_values_MHz": {"r²SCAN": [-26.9, -27.4, -63.1], "LAK": [-29.6, -30.0, -65.3], "HSE06": [-26.4, -27.1, -62.7]}}, {"nucleus": "¹⁷O of atom 156", "neighbours_(and_how_many_O_each_metal_has)": "Ga at 1.86 Å (3 O), Zn at 1.97 Å (4 O), In at 2.15 Å (5 O)", "from_the_defect_Å": 2.86, "in_the_perfect_film": "Ga at 1.85 Å (4 O), Zn at 1.96 Å (4 O), In at 2.10 Å (5 O)", "moved_from_there_Å": 0.14, "spin_in_s,_p_and_d": {"r²SCAN": "0.004 0.050 0.000", "LAK": "0.005 0.054 0.000", "HSE06": "0.005 0.048 0.000"}, "isotropic_coupling_MHz": {"r²SCAN": -38.8, "LAK": -40.9, "HSE06": -39.5}, "principal_values_MHz": {"r²SCAN": [-28.6, -28.7, -59.1], "LAK": [-30.6, -30.9, -61.2], "HSE06": [-29.2, -29.6, -59.7]}}, {"nucleus": "⁶⁷Zn of atom 50", "neighbours": "O at 1.85, 1.93 and 1.99 Å; nearest metal Zn at 2.96 Å", "from_the_defect_Å": 1.96, "in_the_perfect_film": "O at 1.87, 1.88, 2.03 and 2.04 Å; nearest metal Zn at 2.97 Å", "moved_from_there_Å": 0.18, "spin_in_s,_p_and_d": {"r²SCAN": "0.009 0.015 0.008", "LAK": "0.007 0.015 0.010", "HSE06": "0.010 0.016 0.006"}, "isotropic_coupling_MHz": {"r²SCAN": 39.3, "LAK": 29.5, "HSE06": 40.5}, "principal_values_MHz": {"r²SCAN": [34.7, 36.8, 46.5], "LAK": [24.2, 26.7, 37.6], "HSE06": [36.0, 37.6, 47.8]}}, {"nucleus": "¹¹⁵In of atom 22", "neighbours": "O at 2.08, 2.12, 2.15, 2.22 and 2.23 Å; nearest metal Ga at 3.13 Å", "from_the_defect_Å": 4.61, "in_the_perfect_film": "O at 2.09, 2.10, 2.13, 2.19 and 2.24 Å; nearest metal Ga at 3.07 Å", "moved_from_there_Å": 0.07, "spin_in_s,_p_and_d": {"r²SCAN": "0.003 0.001 0.001", "LAK": "0.002 0.001 0.001", "HSE06": "0.003 0.001 0.001"}, "isotropic_coupling_MHz": {"r²SCAN": 79.5, "LAK": 66.1, "HSE06": 71.7}, "principal_values_MHz": {"r²SCAN": [77.1, 77.6, 83.9], "LAK": [63.4, 64.0, 70.8], "HSE06": [69.3, 69.6, 76.3]}}, {"nucleus": "¹¹⁵In of atom 8", "neighbours": "O at 2.07, 2.18, 2.19, 2.19, 2.32 and 2.52 Å; nearest metal Zn at 2.98 Å", "from_the_defect_Å": 4.1, "in_the_perfect_film": "O at 2.07, 2.08, 2.14, 2.19 and 2.26 Å; nearest metal Zn at 3.02 Å", "moved_from_there_Å": 0.24, "spin_in_s,_p_and_d": {"r²SCAN": "0.002 0.001 0.000", "LAK": "0.002 0.001 0.000", "HSE06": "0.002 0.001 0.000"}, "isotropic_coupling_MHz": {"r²SCAN": 67.2, "LAK": 54.0, "HSE06": 64.5}, "principal_values_MHz": {"r²SCAN": [66.2, 66.4, 69.1], "LAK": [52.9, 53.1, 56.0], "HSE06": [63.4, 63.7, 66.4]}}], "ESR_pattern's_standard_deviation_mT": {"whole": {"r²SCAN": 80.3, "LAK": 84.0, "HSE06": 82.3}, "without_the_nucleus_that_adds_most": {"r²SCAN": 12.4, "LAK": 10.0, "HSE06": 11.2}}, "run_times": ["r²SCAN single point with spin, and hyperfine couplings, in VASP (161 atoms): 2,725 s on 16 vCPUs (AMD EPYC).", "LAK single point with spin, and hyperfine couplings, in VASP (161 atoms): 2,734 s on 16 vCPUs (Intel Xeon).", "HSE06 single point with spin, and hyperfine couplings, in VASP (161 atoms): 3,160 s on 32 vCPUs (Intel Xeon)."]}